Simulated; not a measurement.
{"formula": "Li6Ti2O7", "space_group": "P-1", "property": "refractive index and optical absorption", "method": {"name": "r²SCAN by independent particles, moved to HSE06's gap, without excitons, local fields, phonons or spin–orbit coupling", "program": "dft", "known_error": "In our tests on 54 crystals with direct gaps over 1.2 eV, it missed the refractive index measured below the gap by 3% on average, while Abbe numbers were about a quarter too high, and absorption near the edge was often only half the measured."}, "notes": ["The onsets share the error of HSE06's gap. In our tests on 35 oxides of early transition metals to which it gave over 4 eV, HSE06's gap was always wider than the measured one, mostly an edge of absorption, by 1.0 eV on average.", "Coordinates of k are in the reciprocal axes of the conventional cell.", "The remaining notes are on the crystal's structure and ground state.", "In a wide-gap oxide of Ti, V, Nb, Ta, Mo or W, the gap in r²SCAN is typically 0 to 15% below the measured edge of absorption, by our tests."], "values": {"refractive_index_at_long_wavelengths": 1.94, "electronic_permittivity": 3.76, "refractive_index_at_589_nm": 1.99, "refractive_index_at_589_nm_by_polarisation": {"at 45° from b": 1.96, "at 43° from c": 1.98, "at 22° from a": 2.02}, "birefringence_at_long_wavelengths": 0.054, "birefringence_at_589_nm": 0.057, "abbe_number": 29, "onset_of_direct_absorption_at_1_per_μm_eV": 5.08, "onset_above_band_gap_eV": 0.19, "onset_of_direct_absorption_at_10_per_μm_eV": 5.22, "direct_absorption_at_589_nm_per_μm": 0, "efficiency_of_an_ideal_solar_cell_0.5_μm_thick_by_direct_absorption_percent": 0.0}, "structure": {"cell": {"a": 5.027, "b": 5.048, "c": 5.776, "alpha": 88.71, "beta": 73.49, "gamma": 78.3}, "sites": [["Li", "2i", 0.2528, 0.5761, 0.4298], ["Li", "2i", 0.2789, 0.1295, 0.1609], ["Li", "2i", 0.3097, 0.1479, 0.6842], ["Ti", "2i", 0.2497, 0.646, 0.9165], ["O", "1a", 0, 0, 0], ["O", "2i", 0.0094, 0.5061, 0.7648], ["O", "2i", 0.4731, 0.7621, 0.6416], ["O", "2i", 0.4807, 0.7225, 0.1235]], "relaxed_in": "r²SCAN", "starting_structure": "a calculated one from the Open Quantum Materials Database"}, "ground_state": {"method": "r²SCAN", "program": "dft", "energy_above_hull_meV_per_atom": 0, "magnetic_order": "none"}, "notes_on_the_results": {"notes": ["Every transition is moved up by 1.25 eV, which makes the least direct gap 5.06 eV, as in HSE06. The band gap in HSE06 is 4.89 eV, and without phonons nothing is absorbed between the two.", "The transition across r²SCAN's least direct gap, at a point near k = (0.01, 0.47, −0.17), is weak: its Kane energy 2|p|²/m is 0.18 eV, as a mean over polarisations. No transition at that point up to 3.0 eV higher has a mean Kane energy of 1 eV.", "Some polarisation reaches 1 per μm at 5.06 eV, and at 5.16 eV all of them do, a spread of 0.10 eV. The first polarisation lies at 46° from b and the last at 28° from a, 84° apart.", "Up to 12 eV, the mean ε₂, smoothed by 0.1 eV, has peaks of 5.6 at 6.2 eV and 5.6 at 8.8 eV."]}, "run_times": {"this_property": ["HSE06 single point with band energies (15 atoms, 48 k-points, bands at 8 k-points): 22 s on 16 vCPUs (Intel Xeon).", "r²SCAN single point with independent-particle optics (15 atoms, 140 k-points, 70-point k-mesh for the optics, 88 bands, k·p interpolation between the k-points): 75 s on 4 vCPUs (Intel Xeon).", "r²SCAN single point with independent-particle optics (15 atoms, 140 k-points, 1 k-point for the optics, 33 empty bands): 25 s on 4 vCPUs (Intel Xeon).", "Together these used 13 vCPU-minutes."]}}